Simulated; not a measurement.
{"material": "amorphous SiO₂/largely crystalline HfO₂ with an oxide layer of 75% V and 25% Nb", "family": "dipole layers between amorphous silica and largely crystalline hafnia", "design": {"dopant": "V", "codopant": "Nb", "share": 25}, "added_cations_1e14_per_cm2": {"Nb": 1.81, "V": 5.44}, "method": "Learned potentials made this structure. NEP89 quenched the two films, and PET-MAD relaxed them, and then, with every mass set to 25 u, melted the middle of the stack at 5000 K, held it at 3200 K for 4.5 ps, cooled it to 1400 K in 9 ps and then to 100 K, and relaxed it. r²SCAN at 500 eV (PAW, Γ point, dipole correction) then relaxed it for up to 12 steps, towards 0.12 eV/Å. Atoms tagged 0 stayed where the potentials put them, and those tagged 2 moved as one body. The undoped stacks' and crystalline oxides' values were calculated beforehand in the DFT code, with the same PAW files. A threshold shift is the vacuum step of a blank, which is the same stack with a layer of HfO₂, less this stack's.", "check_against_measurements": "This method missed its check: for six elements, differences between mean shifts were 0.32 V off, where 0.25 was allowed and predicting no change gives 0.44. That supports a large change's direction, and not its size. The other quantities are unchecked. No measured shift was compared for Nb. No measured shift was compared for V.", "limits": "There is no silicon channel, gate metal or fixed charge, and the layer was put at the interface by hand. The potentials have no explicit long-range electrostatics. PET-MAD's energies favour large dipoles more than r²SCAN's do, so it probably exaggerates differences between layers. The slab's free faces can set its gap. The melt's height is fixed by an assumed volume for each oxide, which the added thickness mostly repeats.", "note": "This is one small glass. Its step scatters from glass to glass by 0.6 to 1.2 V, depending on the layer, so only the mean of many is a prediction. A state's shares are as the DFT code divides it among the atoms, and another division would give other shares.", "zero_of_the_shifts": "The blank only adds HfO₂ to HfO₂, which should shift nothing, yet its vacuum step lies 0.26 ± 0.05 V from that of the stack with no layer, for an unknown cause. So the zero of these shifts is unsure by about that much, and those from the blank were mostly more negative than the measured ones.", "threshold_shift_of_all_cells_V": {"mean": -0.271, "standard_error": 0.072, "cells": 125, "mean_from_the_stack_with_no_layer": -0.012}, "r2SCAN": {"vacuum_step_hafnia_less_silica_eV": -0.301, "slab_gap_eV": 1.116, "highest_filled_state_shares": {"O": 0.95, "Si": 0.0, "Hf": 0.05, "V": 0.0, "Nb": 0.0}, "lowest_empty_state_shares": {"O": 0.28, "Si": 0.01, "Hf": 0.0, "V": 0.71, "Nb": 0.0}, "threshold_shift_V": -1.373, "largest_force_left_eV_per_angstrom": 0.095, "dopants": {"Nb": {"effective_coordination_number": 4.7, "oxygen_bond_angstrom": 1.931, "share_of_its_oxygens_on_Si": 0.18, "share_of_its_oxygens_on_Hf": 0.73}, "V": {"effective_coordination_number": 3.7, "oxygen_bond_angstrom": 1.71, "share_of_its_oxygens_on_Si": 0.27, "share_of_its_oxygens_on_Hf": 0.45}}, "Si_O_Si_bridges": 44, "oxygens_on_one_Si": 8, "O_O_bonds": 0}, "structure_from_the_learned_potentials": {"cell_angstrom": [10.5, 10.5, 30.0], "elements": "O O O Si O O O Si Si Si O O O O Si O O O O O O O O O O Si Si O O O Si Si O Si O O Si O O O Si Si Si O Si O O Si O O O O O O O O Si O Si O O Si Si O Si O Si Si O Si O O O Hf O O Hf O O Hf O O O Hf O O Hf Hf Hf O O Hf Hf O O O Hf Hf O O O O O O O Hf O Hf Hf Hf O O O O O O O Hf O O Hf O O Hf O Hf O O O Hf Hf O Hf O O O O O O O O Hf Hf O O O V V O O Nb O O V O Nb O O V O O O O O V O O O O O V O", "tags": "1001110110101101100000101001101011100010000010100111001000101100001101112212211111121222211122112122221221111212122211112211211111112121122221211111111111111111111111111111", "positions_angstrom": [[7.729, 0.286, 12.295], [8.244, 7.063, 5.146], [1.873, 1.411, 6.965], [4.618, 5.583, 13.436], [9.873, 4.084, 13.437], [2.328, 6.329, 10.186], [1.326, 9.439, 7.235], [7.734, 5.757, 10.934], [9.679, 2.602, 9.587], [7.905, 9.722, 8.442], [6.124, 1.93, 11.337], [9.821, 8.393, 6.424], [9.353, 5.82, 11.308], [1.763, 2.923, 12.93], [4.308, 3.884, 6.355], [1.83, 0.843, 11.306], [5.171, 3.986, 10.204], [9.495, 9.501, 8.771], [7.973, 9.884, 5.231], [5.726, 4.216, 5.631], [7.394, 2.097, 5.499], [3.8, 10.243, 7.46], [5.846, 3.389, 15.307], [7.485, 3.846, 7.548], [7.472, 5.913, 9.359], [7.238, 3.66, 5.935], [0.405, 1.994, 6.715], [0.246, 2.703, 10.768], [7.284, 4.351, 11.592], [1.698, 5.361, 7.702], [7.207, 7.206, 13.272], [2.68, 9.256, 8.082], [2.703, 3.394, 10.428], [2.676, 9.959, 11.236], [8.456, 1.731, 10.141], [7.784, 0.582, 7.561], [1.443, 4.853, 6.171], [3.001, 4.612, 5.66], [4.995, 4.116, 12.795], [8.394, 4.509, 5.156], [8.338, 4.94, 8.406], [3.43, 1.327, 7.355], [1.965, 6.646, 8.641], [0.536, 7.417, 8.698], [7.84, 10.234, 13.795], [4.382, 4.26, 7.959], [9.283, 4.15, 9.404], [0.031, 8.687, 7.827], [7.431, 8.528, 7.403], [2.695, 9.657, 9.649], [3.934, 10.288, 12.218], [5.663, 9.002, 17.419], [0.649, 3.451, 6.078], [0.347, 5.81, 5.368], [7.073, 10.104, 9.818], [4.195, 2.248, 6.268], [9.213, 5.822, 5.683], [9.158, 5.789, 7.31], [5.879, 3.528, 11.563], [9.852, 1.128, 5.835], [1.828, 10.437, 14.211], [1.716, 2.46, 11.355], [8.248, 0.815, 6.007], [3.086, 7.684, 8.022], [8.273, 8.459, 5.988], [10.147, 2.132, 8.11], [2.342, 6.922, 11.71], [3.953, 3.427, 9.336], [3.798, 1.894, 8.827], [7.305, 0.874, 10.871], [2.081, 8.523, 11.798], [7.104, 7.051, 11.65], [9.251, 0.94, 22.578], [5.327, 9.777, 23.279], [6.37, 7.272, 19.43], [4.053, 2.634, 24.476], [5.526, 6.098, 22.966], [3.813, 0.23, 19.619], [9.684, 5.757, 20.87], [9.178, 3.843, 20.185], [8.888, 1.706, 19.99], [0.659, 3.665, 19.901], [6.333, 0.291, 18.94], [2.947, 7.66, 24.222], [0.601, 10.235, 20.688], [1.159, 4.31, 22.783], [5.42, 2.564, 22.936], [7.881, 0.898, 24.114], [0.489, 6.307, 22.766], [7.012, 0.362, 15.021], [9.65, 3.863, 17.921], [5.135, 8.95, 19.388], [2.707, 4.313, 24.085], [3.508, 9.615, 24.671], [9.03, 3.602, 22.243], [7.234, 6.788, 21.944], [0.088, 2.509, 23.043], [2.142, 1.019, 20.305], [6.126, 8.046, 23.768], [6.975, 5.885, 24.463], [3.913, 4.218, 22.44], [6.441, 4.283, 22.559], [1.322, 4.946, 14.955], [8.841, 9.419, 24.076], [1.252, 8.255, 23.313], [9.918, 10.46, 18.866], [0.281, 8.509, 18.683], [4.937, 1.887, 18.983], [2.589, 4.296, 20.719], [8.102, 7.519, 23.637], [3.754, 5.55, 14.779], [9.249, 2.568, 24.596], [5.24, 3.544, 17.874], [1.576, 2.643, 24.648], [1.677, 6.069, 24.527], [1.231, 0.652, 23.108], [5.206, 1.253, 16.926], [8.327, 7.179, 20.308], [4.355, 5.065, 20.066], [2.006, 2.434, 21.63], [10.338, 9.748, 22.514], [3.98, 7.688, 22.564], [9.531, 7.888, 22.084], [1.214, 3.232, 17.944], [6.264, 10.455, 24.854], [5.74, 5.38, 18.731], [1.994, 5.157, 18.411], [5.928, 9.464, 21.207], [0.202, 9.939, 16.57], [1.746, 7.126, 19.139], [10.068, 7.826, 16.791], [0.966, 1.279, 18.583], [8.013, 4.211, 23.961], [3.354, 8.08, 19.33], [6.544, 0.836, 22.549], [1.767, 6.224, 20.995], [2.952, 3.637, 16.594], [6.774, 2.65, 24.444], [9.405, 5.944, 23.973], [3.93, 0.838, 22.6], [4.132, 5.926, 24.485], [7.314, 0.569, 20.642], [2.806, 1.034, 24.247], [9.05, 6.77, 18.33], [8.491, 0.542, 17.61], [4.378, 6.199, 17.362], [4.694, 2.721, 16.136], [0.349, 9.838, 14.887], [8.526, 9.414, 20.106], [0.62, 2.588, 15.757], [7.019, 10.136, 16.844], [3.911, 1.734, 14.655], [7.321, 8.709, 13.72], [8.688, 5.295, 17.379], [5.97, 6.388, 13.85], [2.917, 5.638, 16.5], [4.346, 9.599, 14.864], [1.085, 6.279, 12.572], [3.604, 0.182, 13.997], [7.108, 5.26, 16.938], [2.99, 2.703, 19.254], [8.244, 8.719, 16.513], [9.436, 10.475, 14.089], [5.896, 2.24, 20.677], [0.846, 3.506, 14.383], [7.622, 4.912, 19.479], [0.208, 8.192, 14.745], [8.673, 6.538, 13.67], [3.74, 6.441, 12.353], [1.641, 7.068, 16.915], [9.973, 5.713, 12.892], [9.58, 5.916, 16.08]]}, "structure_after_r2SCAN": {"cell_angstrom": [10.5, 10.5, 30.0], "elements": "O O O Si O O O Si Si Si O O O O Si O O O O O O O O O O Si Si O O O Si Si O Si O O Si O O O Si Si Si O Si O O Si O O O O O O O O Si O Si O O Si Si O Si O Si Si O Si O O O Hf O O Hf O O Hf O O O Hf O O Hf Hf Hf O O Hf Hf O O O Hf Hf O O O O O O O Hf O Hf Hf Hf O O O O O O O Hf O O Hf O O Hf O Hf O O O Hf Hf O Hf O O O O O O O O Hf Hf O O O V V O O Nb O O V O Nb O O V O O O O O V O O O O O V O", "tags": "1001110110101101100000101001101011100010000010100111001000101100001101112212211111121222211122112122221221111212122211112211211111112121122221211111111111111111111111111111", "positions_angstrom": [[8.054, 0.185, 12.308], [8.244, 7.063, 5.146], [1.873, 1.411, 6.965], [4.804, 5.55, 13.335], [10.096, 3.981, 13.5], [2.373, 6.298, 10.165], [1.326, 9.439, 7.235], [7.967, 5.7, 10.96], [9.789, 2.612, 9.606], [7.905, 9.722, 8.442], [6.346, 1.847, 11.476], [9.821, 8.393, 6.424], [9.584, 5.699, 11.355], [1.962, 2.835, 12.923], [4.308, 3.884, 6.355], [1.992, 0.813, 11.346], [5.459, 3.768, 10.086], [9.495, 9.501, 8.771], [7.973, 9.884, 5.231], [5.726, 4.216, 5.631], [7.394, 2.097, 5.499], [3.8, 10.243, 7.46], [6.22, 3.077, 15.171], [7.485, 3.846, 7.548], [7.573, 5.926, 9.411], [7.238, 3.66, 5.935], [0.405, 1.994, 6.715], [0.476, 2.736, 10.667], [7.461, 4.306, 11.592], [1.698, 5.361, 7.702], [7.445, 7.123, 13.28], [2.68, 9.256, 8.082], [2.946, 3.408, 10.528], [2.784, 9.9, 11.224], [8.634, 1.695, 10.214], [7.784, 0.582, 7.561], [1.443, 4.853, 6.171], [3.001, 4.612, 5.66], [5.132, 4.087, 12.679], [8.394, 4.509, 5.156], [8.338, 4.94, 8.406], [3.43, 1.327, 7.355], [1.965, 6.646, 8.641], [0.536, 7.417, 8.698], [8.264, 10.082, 13.783], [4.382, 4.26, 7.959], [9.301, 4.132, 9.391], [0.031, 8.687, 7.827], [7.431, 8.528, 7.403], [2.676, 9.65, 9.634], [4.144, 10.142, 12.07], [6.118, 8.617, 17.3], [0.649, 3.451, 6.078], [0.347, 5.81, 5.368], [7.151, 10.11, 9.852], [4.195, 2.248, 6.268], [9.213, 5.822, 5.683], [9.158, 5.789, 7.31], [6.082, 3.448, 11.537], [9.852, 1.128, 5.835], [2.255, 10.077, 14.215], [1.902, 2.431, 11.349], [8.248, 0.815, 6.007], [3.086, 7.684, 8.022], [8.273, 8.459, 5.988], [10.147, 2.132, 8.11], [2.482, 6.866, 11.695], [4.094, 3.394, 9.347], [3.798, 1.894, 8.827], [7.505, 0.81, 10.947], [2.182, 8.461, 11.78], [7.398, 7.026, 11.66], [9.786, 0.455, 22.484], [5.862, 9.292, 23.184], [6.869, 6.846, 19.313], [4.588, 2.149, 24.382], [6.061, 5.613, 22.872], [4.318, -0.225, 19.487], [10.202, 5.326, 20.687], [9.683, 3.408, 20.092], [9.416, 1.241, 19.925], [1.171, 3.176, 19.843], [6.833, -0.15, 18.822], [3.482, 7.175, 24.128], [1.134, 9.775, 20.596], [1.694, 3.825, 22.689], [5.955, 2.079, 22.842], [8.415, 0.413, 24.02], [1.024, 5.822, 22.672], [7.566, 0.23, 15.064], [10.16, 3.467, 17.858], [5.593, 8.496, 19.267], [3.241, 3.828, 23.991], [4.042, 9.13, 24.577], [9.582, 3.15, 22.145], [7.761, 6.31, 21.834], [0.623, 2.023, 22.949], [2.661, 0.56, 20.214], [6.661, 7.561, 23.674], [7.51, 5.4, 24.369], [4.448, 3.732, 22.346], [6.976, 3.798, 22.465], [1.678, 4.645, 15.034], [9.376, 8.934, 23.982], [1.787, 7.77, 23.219], [10.413, 10.064, 18.803], [0.696, 8.068, 18.624], [5.43, 1.437, 18.878], [3.116, 3.831, 20.66], [8.636, 7.034, 23.543], [3.98, 5.422, 14.683], [9.784, 2.082, 24.501], [5.708, 3.12, 17.779], [2.11, 2.158, 24.554], [2.212, 5.584, 24.433], [1.766, 0.166, 23.013], [5.657, 0.859, 16.814], [8.831, 6.777, 20.221], [4.877, 4.621, 19.99], [2.554, 1.951, 21.556], [10.873, 9.263, 22.42], [4.515, 7.202, 22.47], [10.067, 7.405, 21.985], [1.707, 2.805, 17.893], [6.799, 9.97, 24.76], [6.233, 4.966, 18.644], [2.468, 4.742, 18.361], [6.419, 9.009, 21.076], [0.652, 9.549, 16.514], [2.171, 6.691, 19.108], [10.481, 7.42, 16.731], [1.476, 0.847, 18.492], [8.548, 3.726, 23.867], [3.802, 7.616, 19.254], [7.079, 0.351, 22.455], [2.292, 5.746, 20.938], [3.425, 3.269, 16.506], [7.309, 2.165, 24.35], [9.94, 5.458, 23.879], [4.465, 0.353, 22.506], [4.666, 5.441, 24.391], [7.809, 0.11, 20.549], [3.341, 0.549, 24.152], [9.471, 6.338, 18.222], [8.964, 0.154, 17.58], [4.865, 5.784, 17.274], [5.144, 2.38, 16.082], [0.759, 9.464, 14.836], [9.031, 8.974, 20.055], [0.983, 2.252, 15.716], [7.482, 9.795, 16.797], [4.286, 1.438, 14.594], [7.599, 8.614, 13.732], [9.137, 4.853, 17.296], [6.162, 6.324, 13.772], [3.348, 5.283, 16.476], [4.868, 9.337, 14.643], [1.314, 6.13, 12.6], [3.994, -0.083, 13.898], [7.563, 4.803, 16.835], [3.502, 2.26, 19.17], [8.708, 8.359, 16.426], [9.888, 10.142, 13.975], [6.397, 1.764, 20.574], [1.086, 3.287, 14.415], [8.1, 4.42, 19.344], [0.605, 7.814, 14.679], [8.87, 6.394, 13.711], [3.93, 6.438, 12.269], [2.078, 6.685, 16.901], [10.195, 5.588, 12.954], [10.002, 5.523, 15.99]]}, "run_times": ["melt and quench of 2 cells with the learned potential PET-MAD, 64 runs (172 atoms): 3,737 to 7,446 s each on 4 vCPUs (AMD EPYC, Intel Xeon).", "r²SCAN relaxation, 128 runs (172 atoms): 113 to 1,363 s each on 16 vCPUs (AMD EPYC, Intel Xeon).", "HSE06 single point, 4 runs (172 atoms): 660 to 1,230 s each on 16 vCPUs (AMD EPYC, Intel Xeon)."]}